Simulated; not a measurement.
{"formula": "Ga8As7P", "space_group": "F-43m", "property": "core-level binding energy in X-ray photoemission", "of": {"line": "As 3d5/2"}, "method": {"name": "HSE06 without the valence electrons' spin–orbit coupling, with a core electron taken out of one atom in a supercell of 64 atoms, and the valence electrons relaxed (ΔSCF)", "program": "dft", "known_error": "In our tests without moments, this calculation in HSE06 put 15 measured lines of elements past Ti too low by 0.4 to 2.8 eV, so only differences between one element's crystals should be set against measurements."}, "notes": ["The hole leaves the supercell charged. The DFT code adds 0.16 eV for its periodic images, with the electrons' permittivity of 11.3 that it gives in r²SCAN.", "Counted from the valence band's top, an energy tells as much of that top as of the atom's charge, and a spectrum that is counted from the Fermi level would lie higher.", "The sites of As are numbered as the structure lists them, and a value without a site is the mean over its atoms.", "The energies are the calculation's own, with no measured line to set their scale. In the supercell, the DFT code's search for a lower state of the electrons was off. Satellites, vibrations and surfaces are left out.", "The remaining notes are on the crystal's structure and ground state.", "The gap in r²SCAN is typically 20 to 30% too narrow, by our tests."], "values": {"binding_energy_from_the_valence_band_top_eV": 40.04, "binding_energy_from_the_valence_band_top_by_site_eV": {"As1": 40.02, "As2": 40.05}, "counted_from": "the valence band's top"}, "structure": {"cell": {"a": 11.278}, "sites": [["Ga", "16e", 0.1251, 0.1251, 0.1251], ["Ga", "16e", 0.6227, 0.6227, 0.6227], ["As", "4a", 0, 0, 0], ["As", "24g", -0.0001, 0.25, 0.25], ["P", "4b", 0.5, 0.5, 0.5]], "relaxed_in": "r²SCAN", "starting_structure": "an ordered model of a disordered alloy, made by putting other elements into a structure from the Materials Project or the Crystallography Open Database and relaxing it with the learned potential PET-OMat"}, "ground_state": {"method": "r²SCAN", "program": "dft", "energy_above_hull_meV_per_atom": 3, "magnetic_order": "none"}, "notes_on_the_results": {"notes": ["The same calculation in plain r²SCAN gives a mean of 41.15 eV. Part of that difference is the core's own, and alike in all of the element's crystals."]}, "run_times": {"this_property": ["HSE06 single point (16 atoms, 32 k-points): 45 s on 16 vCPUs (AMD EPYC).", "r²SCAN DFPT permittivity and Born charges with their ground state (16 atoms, 5×5×5 k-mesh, further k-points of its own for the field's response): 34 s on 16 vCPUs (AMD EPYC).", "pydefect, image-charge correction: 2 s on 4 vCPUs (AMD EPYC).", "HSE06 ΔSCF core-level binding energy from a ground state and a spin-polarised core-hole run, 2 runs (64 atoms, 2×2×2 k-mesh): 40 to 83 min each on 32 vCPUs (Intel Xeon).", "r²SCAN single point (16 atoms, 32 k-points): 13 s on 4 vCPUs (Intel Xeon).", "r²SCAN ΔSCF core-level binding energy from a ground state and a spin-polarised core-hole run, 2 runs (64 atoms, 2×2×2 k-mesh): 1.7 to 2.5 min each on 16 vCPUs (AMD EPYC).", "Together these used 67 vCPU-hours."]}}